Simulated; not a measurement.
{"formula": "WPdB", "space_group": "Cmcm", "property": "Bader charges", "method": {"name": "r²SCAN, with Bader's analysis of the density", "program": "our DFT code", "known_error": "In our tests on over 100 crystals, our DFT code's and VASP's mean charges of an element differed by 0.01 e in the median, and by about 0.3 e at most, in perchlorates, where our DFT code's match a calculation with all the electrons."}, "notes": ["A Bader charge is not an oxidation state: in a salt it's usually smaller, and in an alloy it also counts how the atoms share the space.", "Our own script averages the atoms' charges, and gives any maximum of the density on a bond between two like atoms of a non-metal or metalloid to those atoms.", "Electrons between the atoms, as in an electride, count as an atom's unless the density has a maximum there.", "The values leave out spin–orbit coupling."], "values": {"mean_charges_e": {"W": 1.1, "Pd": -0.44, "B": -0.66}, "mean_basin_volumes_Å3": {"W": 12.7, "Pd": 15.4, "B": 7.5}}, "structure": {"cell": {"a": 3.296, "b": 13.862, "c": 3.111}, "sites": [["W", "4c", 0, 0.0835, 0.25], ["Pd", "4c", 0, 0.3034, 0.25], ["B", "4c", 0, 0.4673, 0.25]], "relaxed_in": "r²SCAN", "starting_structure": "a calculated one, made by putting other elements into a structure from the Materials Project or the Crystallography Open Database and relaxing it with the learned potential PET-OMat"}, "ground_state": {"method": "r²SCAN", "program": "our DFT code", "energy_above_hull_meV_per_atom": 68, "magnetic_order": "none"}, "run_times": {"this_property": ["Our DFT code, r²SCAN single point with Bader charges (6 atoms, 1,200 k-points): 31 s on 4 vCPUs (AMD EPYC)."]}}